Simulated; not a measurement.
{"formula": "BaLaCuS3", "space_group": "Pnma", "property": "shifts of the vibrations at Γ with pressure", "method": {"name": "harmonic modes at Γ, from force constants by perturbation theory in r²SCAN, in cells with 2% less and more volume, with the shape and atoms relaxed", "program": "The DFT code, with our own scripts for the modes and their slopes", "known_error": "In our tests on 14 insulators without moments, half of 62 measured slopes, all under 10 cm⁻¹ per GPa, were met within 0.4, and nine in ten within 1.1."}, "notes": ["A Grüneisen parameter is −d ln ν/d ln V, and a slope is that times the frequency over the bulk modulus, both at zero pressure and 0 K.", "In our tests, two codes' Grüneisen parameters differed by up to 0.15 for lines above 170 cm⁻¹, and mostly by up to 0.4 for those from 90 to 150, and none under 90 was compared. For a line near 90 cm⁻¹ that pressure softens fast, they were −5.9 and −4.4.", "Polar modes are taken at their transverse frequencies.", "The remaining notes are on the crystal's structure and ground state.", "r²SCAN puts Cu's and Ag's filled d levels too high, so such a compound's gap is typically 0.6 to 1.1 eV too narrow, and can close."], "structure": {"cell": {"a": 11.365, "b": 4.244, "c": 11.833}, "sites": [["Ba", "4c", 0.183, 0.25, 0.0086], ["La", "4c", 0.011, 0.25, 0.6814], ["Cu", "4c", 0.2533, 0.25, 0.2918], ["S", "4c", 0.1124, 0.25, 0.4402], ["S", "4c", 0.2747, 0.25, 0.7055], ["S", "4c", 0.4483, 0.25, 0.3497]], "relaxed_in": "r²SCAN", "starting_structure": "a calculated one from the Materials Project"}, "values": {"highest_mode_slope_cm-1_per_GPa": 4.7, "highest_mode_gruneisen_parameter": 1.06, "least_gruneisen_parameter_of_modes_from_50_cm-1": 1.06, "modes": [{"frequency_cm-1": 60, "symmetry": "B3g", "allowed_in": "Raman", "gruneisen_parameter": 1.8, "slope_cm-1_per_GPa": 1.6, "kinetic_energy_and_motion": "Ba 49%, Cu 39%"}, {"frequency_cm-1": 61, "symmetry": "Ag", "allowed_in": "Raman", "gruneisen_parameter": 1.7, "slope_cm-1_per_GPa": 1.6, "kinetic_energy_and_motion": "La 47%, Ba 26%"}, {"frequency_cm-1": 63, "symmetry": "B1g", "allowed_in": "Raman", "gruneisen_parameter": 1.3, "slope_cm-1_per_GPa": 1.2, "kinetic_energy_and_motion": "La 59%, S 16%"}, {"frequency_cm-1": 63, "symmetry": "Au", "allowed_in": "neither Raman nor infrared", "gruneisen_parameter": 1.7, "slope_cm-1_per_GPa": 1.6, "kinetic_energy_and_motion": "La 76%"}, {"frequency_cm-1": 68, "symmetry": "B1u", "allowed_in": "infrared", "gruneisen_parameter": 1.5, "slope_cm-1_per_GPa": 1.5, "kinetic_energy_and_motion": "Ba 67%"}, {"frequency_cm-1": 69, "symmetry": "B3u", "allowed_in": "infrared", "gruneisen_parameter": 1.1, "slope_cm-1_per_GPa": 1.1, "kinetic_energy_and_motion": "La 46%, Ba 35%"}, {"frequency_cm-1": 70, "symmetry": "Ag", "allowed_in": "Raman", "gruneisen_parameter": 2.3, "slope_cm-1_per_GPa": 2.5, "kinetic_energy_and_motion": "Ba 43%, Cu 33%"}, {"frequency_cm-1": 70, "symmetry": "B2g", "allowed_in": "Raman", "gruneisen_parameter": 2.1, "slope_cm-1_per_GPa": 2.2, "kinetic_energy_and_motion": "Ba 60%, La 29%"}, {"frequency_cm-1": 73, "symmetry": "Ag", "allowed_in": "Raman", "gruneisen_parameter": 1.5, "slope_cm-1_per_GPa": 1.7, "kinetic_energy_and_motion": "La 48%, Ba 38%"}, {"frequency_cm-1": 74, "symmetry": "B3g", "allowed_in": "Raman", "gruneisen_parameter": 1.2, "slope_cm-1_per_GPa": 1.4, "kinetic_energy_and_motion": "La 88%"}, {"frequency_cm-1": 75, "symmetry": "Au", "allowed_in": "neither Raman nor infrared", "gruneisen_parameter": 2.9, "slope_cm-1_per_GPa": 3.3, "kinetic_energy_and_motion": "Ba 66%, Cu 23%"}, {"frequency_cm-1": 76, "symmetry": "B2u", "allowed_in": "infrared", "gruneisen_parameter": 2.3, "slope_cm-1_per_GPa": 2.7, "kinetic_energy_and_motion": "La 46%, Cu 38%"}, {"frequency_cm-1": 80, "symmetry": "B1g", "allowed_in": "Raman", "gruneisen_parameter": 2.5, "slope_cm-1_per_GPa": 3.1, "kinetic_energy_and_motion": "Cu 69%, La 22%"}, {"frequency_cm-1": 83, "symmetry": "B1g", "allowed_in": "Raman", "gruneisen_parameter": 2.1, "slope_cm-1_per_GPa": 2.7, "kinetic_energy_and_motion": "Ba 82%"}, {"frequency_cm-1": 83, "symmetry": "Au", "allowed_in": "neither Raman nor infrared", "gruneisen_parameter": 1.7, "slope_cm-1_per_GPa": 2.2, "kinetic_energy_and_motion": "Cu 59%, Ba 29%"}, {"frequency_cm-1": 90, "symmetry": "B3u", "allowed_in": "infrared", "gruneisen_parameter": 2.4, "slope_cm-1_per_GPa": 3.3, "kinetic_energy_and_motion": "Cu 56%, Ba 27%"}, {"frequency_cm-1": 91, "symmetry": "B2g", "allowed_in": "Raman", "gruneisen_parameter": 1.6, "slope_cm-1_per_GPa": 2.2, "kinetic_energy_and_motion": "Cu 46%, La 33%"}, {"frequency_cm-1": 93, "symmetry": "B1u", "allowed_in": "infrared", "gruneisen_parameter": 2.1, "slope_cm-1_per_GPa": 3.0, "kinetic_energy_and_motion": "Cu 70%, Ba 15%"}, {"frequency_cm-1": 93, "symmetry": "Ag", "allowed_in": "Raman", "gruneisen_parameter": 1.8, "slope_cm-1_per_GPa": 2.6, "kinetic_energy_and_motion": "Cu 57%, La 24%"}, {"frequency_cm-1": 95, "symmetry": "B2g", "allowed_in": "Raman", "gruneisen_parameter": 2.8, "slope_cm-1_per_GPa": 4.0, "kinetic_energy_and_motion": "La 40%, Ba 31%, Cu 19%"}, {"frequency_cm-1": 95, "symmetry": "B3g", "allowed_in": "Raman", "gruneisen_parameter": 2.4, "slope_cm-1_per_GPa": 3.4, "kinetic_energy_and_motion": "Cu 49%, Ba 47%"}, {"frequency_cm-1": 96, "symmetry": "B2u", "allowed_in": "infrared", "gruneisen_parameter": 2.4, "slope_cm-1_per_GPa": 3.5, "kinetic_energy_and_motion": "Ba 54%, Cu 36%"}, {"frequency_cm-1": 102, "symmetry": "B3u", "allowed_in": "infrared", "gruneisen_parameter": 1.7, "slope_cm-1_per_GPa": 2.7, "kinetic_energy_and_motion": "La 48%, Cu 37%"}, {"frequency_cm-1": 103, "symmetry": "B2g", "allowed_in": "Raman", "gruneisen_parameter": 1.8, "slope_cm-1_per_GPa": 2.9, "kinetic_energy_and_motion": "Ba 53%, Cu 30%"}, {"frequency_cm-1": 103, "symmetry": "B1u", "allowed_in": "infrared", "gruneisen_parameter": 1.6, "slope_cm-1_per_GPa": 2.5, "kinetic_energy_and_motion": "La 46%, Cu 29%, Ba 20%"}, {"frequency_cm-1": 108, "symmetry": "B3u", "allowed_in": "infrared", "gruneisen_parameter": 1.8, "slope_cm-1_per_GPa": 2.9, "kinetic_energy_and_motion": "Ba 40%, Cu 36%"}, {"frequency_cm-1": 112, "symmetry": "B2g", "allowed_in": "Raman", "gruneisen_parameter": 1.7, "slope_cm-1_per_GPa": 2.8, "kinetic_energy_and_motion": "Cu 74%"}, {"frequency_cm-1": 117, "symmetry": "Ag", "allowed_in": "Raman", "gruneisen_parameter": 2.0, "slope_cm-1_per_GPa": 3.6, "kinetic_energy_and_motion": "Cu 49%, Ba 36%"}, {"frequency_cm-1": 120, "symmetry": "B1u", "allowed_in": "infrared", "gruneisen_parameter": 1.7, "slope_cm-1_per_GPa": 3.1, "kinetic_energy_and_motion": "La 73%"}, {"frequency_cm-1": 122, "symmetry": "B3u", "allowed_in": "infrared", "gruneisen_parameter": 1.4, "slope_cm-1_per_GPa": 2.6, "kinetic_energy_and_motion": "Ba 53%, La 29%"}, {"frequency_cm-1": 127, "symmetry": "B1u", "allowed_in": "infrared", "gruneisen_parameter": 2.2, "slope_cm-1_per_GPa": 4.3, "kinetic_energy_and_motion": "Ba 48%, Cu 40%"}, {"frequency_cm-1": 131, "symmetry": "Ag", "allowed_in": "Raman", "gruneisen_parameter": 2.3, "slope_cm-1_per_GPa": 4.6, "kinetic_energy_and_motion": "Ba 45%, La 34%, S 17%"}, {"frequency_cm-1": 139, "symmetry": "B2g", "allowed_in": "Raman", "gruneisen_parameter": 1.4, "slope_cm-1_per_GPa": 2.9, "kinetic_energy_and_motion": "La 60%, Ba 28%"}, {"frequency_cm-1": 176, "symmetry": "Ag", "allowed_in": "Raman", "gruneisen_parameter": 1.87, "slope_cm-1_per_GPa": 5.0, "kinetic_energy_and_motion": "S 78%, La 17%"}, {"frequency_cm-1": 177, "symmetry": "B1u", "allowed_in": "infrared", "gruneisen_parameter": 2.61, "slope_cm-1_per_GPa": 7.0, "kinetic_energy_and_motion": "S 76%"}, {"frequency_cm-1": 181, "symmetry": "B3u", "allowed_in": "infrared", "gruneisen_parameter": 2.08, "slope_cm-1_per_GPa": 5.8, "kinetic_energy_and_motion": "S 80%"}, {"frequency_cm-1": 183, "symmetry": "B2u", "allowed_in": "infrared", "gruneisen_parameter": 2.24, "slope_cm-1_per_GPa": 6.3, "kinetic_energy_and_motion": "S 81%"}, {"frequency_cm-1": 184, "symmetry": "B1g", "allowed_in": "Raman", "gruneisen_parameter": 2.2, "slope_cm-1_per_GPa": 6.2, "kinetic_energy_and_motion": "S 86%"}, {"frequency_cm-1": 187, "symmetry": "B3u", "allowed_in": "infrared", "gruneisen_parameter": 2.26, "slope_cm-1_per_GPa": 6.5, "kinetic_energy_and_motion": "S 81%"}, {"frequency_cm-1": 189, "symmetry": "Au", "allowed_in": "neither Raman nor infrared", "gruneisen_parameter": 1.91, "slope_cm-1_per_GPa": 5.5, "kinetic_energy_and_motion": "S 95%"}, {"frequency_cm-1": 190, "symmetry": "B3g", "allowed_in": "Raman", "gruneisen_parameter": 2.01, "slope_cm-1_per_GPa": 5.8, "kinetic_energy_and_motion": "S 92%"}, {"frequency_cm-1": 190, "symmetry": "Au", "allowed_in": "neither Raman nor infrared", "gruneisen_parameter": 1.88, "slope_cm-1_per_GPa": 5.5, "kinetic_energy_and_motion": "S 86%"}, {"frequency_cm-1": 191, "symmetry": "Ag", "allowed_in": "Raman", "gruneisen_parameter": 2.0, "slope_cm-1_per_GPa": 5.8, "kinetic_energy_and_motion": "S 77%, Cu 20%"}, {"frequency_cm-1": 192, "symmetry": "B1u", "allowed_in": "infrared", "gruneisen_parameter": 1.77, "slope_cm-1_per_GPa": 5.2, "kinetic_energy_and_motion": "S 91%"}, {"frequency_cm-1": 195, "symmetry": "B2u", "allowed_in": "infrared", "gruneisen_parameter": 1.51, "slope_cm-1_per_GPa": 4.5, "kinetic_energy_and_motion": "S 97%"}, {"frequency_cm-1": 200, "symmetry": "B3u", "allowed_in": "infrared", "gruneisen_parameter": 1.96, "slope_cm-1_per_GPa": 6.0, "kinetic_energy_and_motion": "S 84%"}, {"frequency_cm-1": 203, "symmetry": "B2g", "allowed_in": "Raman", "gruneisen_parameter": 1.78, "slope_cm-1_per_GPa": 5.5, "kinetic_energy_and_motion": "S 89%"}, {"frequency_cm-1": 203, "symmetry": "Ag", "allowed_in": "Raman", "gruneisen_parameter": 1.84, "slope_cm-1_per_GPa": 5.7, "kinetic_energy_and_motion": "S 85%"}, {"frequency_cm-1": 204, "symmetry": "B3g", "allowed_in": "Raman", "gruneisen_parameter": 1.76, "slope_cm-1_per_GPa": 5.5, "kinetic_energy_and_motion": "S 93%"}, {"frequency_cm-1": 206, "symmetry": "B1g", "allowed_in": "Raman", "gruneisen_parameter": 1.52, "slope_cm-1_per_GPa": 4.8, "kinetic_energy_and_motion": "S 98%"}, {"frequency_cm-1": 211, "symmetry": "B2g", "allowed_in": "Raman", "gruneisen_parameter": 1.63, "slope_cm-1_per_GPa": 5.2, "kinetic_energy_and_motion": "S 98%"}, {"frequency_cm-1": 224, "symmetry": "B1u", "allowed_in": "infrared", "gruneisen_parameter": 1.35, "slope_cm-1_per_GPa": 4.6, "kinetic_energy_and_motion": "S 88%; stretches Cu–S"}, {"frequency_cm-1": 232, "symmetry": "B1u", "allowed_in": "infrared", "gruneisen_parameter": 1.4, "slope_cm-1_per_GPa": 5.0, "kinetic_energy_and_motion": "S 89%"}, {"frequency_cm-1": 237, "symmetry": "B2g", "allowed_in": "Raman", "gruneisen_parameter": 1.19, "slope_cm-1_per_GPa": 4.3, "kinetic_energy_and_motion": "S 90%"}, {"frequency_cm-1": 243, "symmetry": "B3u", "allowed_in": "infrared", "gruneisen_parameter": 1.34, "slope_cm-1_per_GPa": 5.0, "kinetic_energy_and_motion": "S 95%"}, {"frequency_cm-1": 250, "symmetry": "Au", "allowed_in": "neither Raman nor infrared", "gruneisen_parameter": 2.32, "slope_cm-1_per_GPa": 8.9, "kinetic_energy_and_motion": "S 90%; stretches Cu–S"}, {"frequency_cm-1": 251, "symmetry": "B3g", "allowed_in": "Raman", "gruneisen_parameter": 2.27, "slope_cm-1_per_GPa": 8.7, "kinetic_energy_and_motion": "S 91%; stretches Cu–S"}, {"frequency_cm-1": 251, "symmetry": "B2u", "allowed_in": "infrared", "gruneisen_parameter": 2.33, "slope_cm-1_per_GPa": 8.9, "kinetic_energy_and_motion": "S 91%; stretches Cu–S"}, {"frequency_cm-1": 252, "symmetry": "B1g", "allowed_in": "Raman", "gruneisen_parameter": 2.32, "slope_cm-1_per_GPa": 9.0, "kinetic_energy_and_motion": "S 90%; stretches Cu–S"}, {"frequency_cm-1": 254, "symmetry": "Ag", "allowed_in": "Raman", "gruneisen_parameter": 1.17, "slope_cm-1_per_GPa": 4.6, "kinetic_energy_and_motion": "S 98%"}, {"frequency_cm-1": 258, "symmetry": "B2g", "allowed_in": "Raman", "gruneisen_parameter": 1.2, "slope_cm-1_per_GPa": 4.7, "kinetic_energy_and_motion": "S 90%"}, {"frequency_cm-1": 268, "symmetry": "Ag", "allowed_in": "Raman", "gruneisen_parameter": 1.41, "slope_cm-1_per_GPa": 5.8, "kinetic_energy_and_motion": "S 95%; stretches Cu–S"}, {"frequency_cm-1": 270, "symmetry": "B2g", "allowed_in": "Raman", "gruneisen_parameter": 1.34, "slope_cm-1_per_GPa": 5.5, "kinetic_energy_and_motion": "S 90%"}, {"frequency_cm-1": 272, "symmetry": "B3u", "allowed_in": "infrared", "gruneisen_parameter": 1.26, "slope_cm-1_per_GPa": 5.2, "kinetic_energy_and_motion": "S 92%"}, {"frequency_cm-1": 280, "symmetry": "B1u", "allowed_in": "infrared", "gruneisen_parameter": 1.29, "slope_cm-1_per_GPa": 5.5, "kinetic_energy_and_motion": "S 99%"}, {"frequency_cm-1": 283, "symmetry": "B2g", "allowed_in": "Raman", "gruneisen_parameter": 1.15, "slope_cm-1_per_GPa": 5.0, "kinetic_energy_and_motion": "S 96%; stretches Cu–S"}, {"frequency_cm-1": 283, "symmetry": "Ag", "allowed_in": "Raman", "gruneisen_parameter": 1.2, "slope_cm-1_per_GPa": 5.2, "kinetic_energy_and_motion": "S 95%; stretches Cu–S"}, {"frequency_cm-1": 288, "symmetry": "B3u", "allowed_in": "infrared", "gruneisen_parameter": 1.17, "slope_cm-1_per_GPa": 5.1, "kinetic_energy_and_motion": "S 95%; stretches Cu–S"}, {"frequency_cm-1": 291, "symmetry": "B1u", "allowed_in": "infrared", "gruneisen_parameter": 1.06, "slope_cm-1_per_GPa": 4.7, "kinetic_energy_and_motion": "S 91%; stretches Cu–S"}], "bulk_modulus_GPa": 65, "percent_change_of_axes_for_1_percent_of_volume": {"a": 0.32, "b": 0.31, "c": 0.37}}, "ground_state": {"method": "r²SCAN", "program": "dft", "energy_above_hull_meV_per_atom": 0, "magnetic_order": "none"}, "notes_on_the_results": {"notes": ["A separate calculation of its harmonic spectrum, by frozen waves, found no imaginary mode at its own wavevectors."]}, "run_times": {"this_property": ["r²SCAN relaxation in a fixed cell, 8 runs (24 atoms, 84 k-points): from 22 s (2 steps) to 51 s (4 steps) on 16 vCPUs (AMD EPYC), summing to 4.4 min.", "r²SCAN DFPT Γ-point phonons with their ground state, 4 runs (24 atoms): from 1.8 min (40 k-points) to 4.8 min (144 k-points) on 16 vCPUs (AMD EPYC), summing to 15 min.", "Together these used 5.1 vCPU-hours."]}}